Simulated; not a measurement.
{"formula": "CaFe(NO)(CN)5·4H2O", "space_group": "P-1", "property": "relaxed structure and formation energy", "method": {"name": "r²SCAN+rVV10", "program": "dft", "known_error": "On molecular and organic crystals with hydrogen in our tests, none with a Hubbard U, it put 14 formation energies 0.1 eV per atom below their measured enthalpies, and made volumes 5% too small, on average. Its competing phases and elements may have used one too. Put on one zero, their energies agreed within 0.13 meV per atom in nine of ten, but about one magnetic run in fifty ended in another state."}, "notes": ["The hull is built from a list of measured and predicted phases of these elements, in the same method. Most of those were relaxed by a learned potential and then loosely by DFT, which in a few left the potential's cell as it was.", "In our tests the cohesive energies of 22 transition metals missed by 0.4 eV per atom on average, and a compound carries its elements' errors in proportion.", "The formation energy leaves out zero-point energy, which matters with so much hydrogen.", "A label such as C1 counts that element's sites, in the structure's order.", "Our list of phases has no other structure of this formula, so none was compared.", "The gap in r²SCAN+rVV10 is typically 20 to 30% too narrow, by our tests."], "structure": {"cell": {"a": 7.566, "b": 8.879, "c": 9.907, "alpha": 77.96, "beta": 68.12, "gamma": 78.92}, "sites": [["Ca", "2i", 0.0652, 0.2549, 0.2322], ["Fe", "2i", 0.3825, 0.2081, 0.6628], ["C", "2i", 0.1738, 0.3721, 0.6884], ["C", "2i", 0.2199, 0.0602, 0.6803], ["C", "2i", 0.2846, 0.1647, 0.8725], ["C", "2i", 0.4204, 0.9556, 0.3184], ["C", "2i", 0.4711, 0.6575, 0.3077], ["O", "2i", 0.0314, 0.7568, 0.5096], ["O", "2i", 0.1389, 0.6368, 0.9045], ["O", "2i", 0.3034, 0.7878, 0.0308], ["O", "2i", 0.3379, 0.3868, 0.1012], ["O", "2i", 0.4796, 0.7329, 0.6424], ["N", "2i", 0.0526, 0.4758, 0.709], ["N", "2i", 0.121, 0.9683, 0.6958], ["N", "2i", 0.2247, 0.1367, -0.0002], ["N", "2i", 0.301, 0.0527, 0.3013], ["N", "2i", 0.3793, 0.5831, 0.2828], ["N", "2i", 0.4644, 0.2433, 0.4813], ["H", "2i", 0.0175, 0.8495, 0.4412], ["H", "2i", 0.104, 0.6762, 0.4512], ["H", "2i", 0.1806, 0.6973, 0.957], ["H", "2i", 0.1888, 0.5306, 0.93], ["H", "2i", 0.2804, 0.9, 0.0269], ["H", "2i", 0.2882, 0.7442, 0.1322], ["H", "2i", 0.3597, 0.4538, 0.1586], ["H", "2i", 0.4592, 0.3214, 0.0612]], "relaxed_in": "r²SCAN+rVV10", "before_relaxation": {"source": "a measured one from the Crystallography Open Database", "space_group": "P-1", "cell": {"a": 7.68, "b": 9.02, "c": 10.33, "alpha": 78.17, "beta": 68.28, "gamma": 78.57}, "sites": [["Ca", "2i", 0.0691, 0.2515, 0.2329], ["Fe", "2i", 0.371, 0.2049, 0.6766], ["C", "2i", 0.1651, 0.3718, 0.6944], ["C", "2i", 0.209, 0.0578, 0.6902], ["C", "2i", 0.274, 0.1682, 0.88], ["C", "2i", 0.4294, 0.9593, 0.3072], ["C", "2i", 0.4815, 0.6586, 0.2983], ["O", "2i", 0.0403, 0.761, 0.5162], ["O", "2i", 0.1429, 0.636, 0.8906], ["O", "2i", 0.2934, 0.7844, 0.0287], ["O", "2i", 0.3368, 0.3826, 0.1117], ["O", "2i", 0.4848, 0.7359, 0.6175], ["N", "2i", 0.0521, 0.4775, 0.707], ["N", "2i", 0.1143, 0.9698, 0.702], ["N", "2i", 0.2185, 0.1494, 0.0017], ["N", "2i", 0.3087, 0.0512, 0.2957], ["N", "2i", 0.3929, 0.5834, 0.2796], ["N", "2i", 0.4557, 0.2381, 0.5013], ["H", "2i", 0.048, 0.8452, 0.4523], ["H", "2i", 0.0954, 0.678, 0.4729], ["H", "2i", 0.1732, 0.6838, 0.9459], ["H", "2i", 0.1933, 0.5344, 0.8935], ["H", "2i", 0.2614, 0.8958, 0.0243], ["H", "2i", 0.2821, 0.7479, 0.1191], ["H", "2i", 0.3445, 0.4517, 0.1716], ["H", "2i", 0.4564, 0.3227, 0.094]]}}, "values": {"formation_energy_eV_per_atom": -0.542, "energy_above_hull_meV_per_atom": 318, "cohesive_energy_eV_per_atom": 4.67, "band_gap_eV": 2.7, "gap_is_direct": true, "least_direct_gap_eV": 2.7, "density_g_per_cm3": 1.82, "volume_Å3_per_atom": 11.52, "magnetic_order": "none", "dimensions_of_bonding": 2, "is_polar": false, "nearest_neighbours_Å": {"O–H": 0.96, "O–N": 1.12, "C–N": 1.16, "Fe–N": 1.65, "Ca–O": 2.36}, "neighbours": {"Ca": "3 O (1 at 2.36 and 2 at 2.37 Å) and 4 N at 2.46 to 2.51 Å", "Fe": "1 N at 1.65 Å and 5 C at 1.91 Å [FeNC₅ octahedron, angles 83 to 97°]", "C1, C2, C3, C4 and C5": "1 N at 1.16 Å and 1 Fe at 1.91 Å (N–C–Fe 175 to 179°)", "O1, O2 and O4": "2 H at 0.96 to 0.98 Å (105 to 107° apart) and 1 Ca at 2.36 to 2.37 Å", "O3": "2 H at 0.97 Å (106° apart)", "O5": "1 N at 1.12 Å", "N1, N2, N3 and N4": "1 C at 1.16 Å and 1 Ca at 2.46 to 2.51 Å", "N5": "1 C at 1.16 Å", "N6": "1 O at 1.12 Å and 1 Fe at 1.65 Å (O–N–Fe 180°)", "H1, H5 and H6": "1 O at 0.97 Å, facing 1 N at 2.04 to 2.25 Å (O–H···N 150 to 174°)", "H2": "1 O at 0.97 Å, facing 1 N at 2.26 Å (O–H···N 149°)", "H3 and H8": "1 O at 0.98 Å, facing 1 O at 1.76 to 1.86 Å (O–H···O 168 to 174°)", "H4": "1 O at 0.96 Å, facing 1 O at 2.40 Å (O–H···O 138°)", "H7": "1 O at 0.98 Å, facing 1 N at 1.91 Å (O–H···N 175°)"}, "lowest_mixture_of_other_formulas": [{"formula": "C3H6N6", "space_group": "P2_1/c", "share_of_atoms": 0.481, "formation_energy_eV_per_atom": -0.23}, {"formula": "CaCO3", "space_group": "Pnma", "share_of_atoms": 0.192, "formation_energy_eV_per_atom": -2.484, "structure_is_from": "the Materials Project"}, {"formula": "NH4CH2O2N", "space_group": "Ibam", "share_of_atoms": 0.141, "formation_energy_eV_per_atom": -0.731, "structure_is_from": "the Materials Project"}, {"formula": "Fe3O4", "space_group": "Fd-3m", "share_of_atoms": 0.09, "formation_energy_eV_per_atom": -1.677, "structure_is_from": "the Materials Project"}, {"formula": "NH3", "space_group": "P2_13", "share_of_atoms": 0.051, "formation_energy_eV_per_atom": -0.365, "structure_is_from": "the Materials Project"}, {"formula": "C", "share_of_atoms": 0.045}], "energy_above_that_mixture_meV_per_atom": 318}, "measured": ["Measured at an unlisted temperature: a = 7.680 Å, b = 9.020 Å, c = 10.330 Å, α = 78.17°, β = 68.28° and γ = 78.57° (Punte et al., Acta Crystallographica B 36, 1472, 1980; COD 2106421). The relaxed volume is 7.1% smaller. In the measured cell, the relaxed fractional coordinates put every atom but H within 0.25 Å of its measured place, and every H within 0.37 Å. A measured place of H is often rough, above all where it was found with X-rays, which hardly see H and put it too near the atom that it is bonded to. One C atom's nearest N in the measured crystal lies at 1.14 Å, and in the relaxed one those two lie 1.16 Å apart. Either the calculation or the measurement may be at fault, since published coordinates are often much less sure than the cell.", "Measured: volume 12.40 Å³/atom (diffraction)."], "notes_on_the_results": {"notes": ["DFT reaches this structure both by itself and after a learned potential has taken the relaxation's first steps. No distortion of lower symmetry was looked for, except any that an order of spins or orbitals brings, so the crystal may be unstable against one.", "Its volume ends 7% smaller than in the measured structure from which it began. The calculation leaves out thermal and zero-point expansion.", "The strongest bonds, judged by their lengths, form layers and separate H₂O groups, and the shortest contact between those is O–H at 1.76 Å. Between atoms other than H it is O–O at 2.72 Å.", "The formation energy is relative to fcc Ca, ferromagnetic bcc Fe, graphite, O₂ molecules, N₂ molecules and H₂ molecules.", "The relaxed crystal is itself among the listed phases, and the Materials Project or the COD lists a sample in its space group.", "No moments survive from a start with parallel spins.", "The band gap is direct, at the zone-boundary point k = (0.5, 0, 0.5). The valence bands are as high at the zone-boundary point k = (0.5, 0, 0), to within 0.01 eV. The conduction bands are as low at Γ, to within 0.01 eV. Here k is in the reciprocal axes of the conventional cell."]}, "run_times": {"relaxation_and_ground_state": ["The learned potential PET-OMat, first guess at the structure, which DFT may not use (52 atoms): 20 s on 4 vCPUs (Intel Xeon).", "r²SCAN+rVV10 single point, 2 runs (52 atoms, 18 k-points, spin-polarised): 20 to 26 s each on 16 vCPUs (AMD EPYC).", "r²SCAN+rVV10 relaxation, 3 runs (52 atoms): from 18 s (12 k-points, 7 steps) to 31 s (80 k-points, 2 steps) on 16 vCPUs (AMD EPYC), summing to 80 s.", "r²SCAN+rVV10 single point with band energies, 2 runs (52 atoms, 18 k-points): 21 s (bands at 53 k-points) and 30 s (bands at 77 k-points) on 16 vCPUs (AMD EPYC).", "Together these used 49 vCPU-minutes."]}}